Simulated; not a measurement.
{"formula": "Ag2InAl", "space_group": "C2/m", "property": "Bader charges", "method": {"name": "r²SCAN, with Bader's analysis of the density", "program": "our DFT code", "known_error": "In our tests on over 100 crystals, our DFT code's and VASP's mean charges of an element differed by 0.01 e in the median, and by about 0.3 e at most, in perchlorates, where our DFT code's match a calculation with all the electrons."}, "notes": ["A Bader charge is not an oxidation state: in a salt it's usually smaller, and in an alloy it also counts how the atoms share the space.", "Our own script averages the atoms' charges, and gives any maximum of the density on a bond between two like atoms of a non-metal or metalloid to those atoms.", "Electrons between the atoms, as in an electride, count as an atom's unless the density has a maximum there."], "values": {"mean_charges_e": {"Ag": -0.48, "In": 0.13, "Al": 0.83}, "mean_basin_volumes_Å3": {"Ag": 20.4, "In": 20.5, "Al": 13.4}}, "structure": {"cell": {"a": 9.354, "b": 2.96, "c": 5.56, "beta": 103.9}, "sites": [["Ag", "4i", 0.2395, 0, 0.7269], ["In", "2a", 0, 0, 0], ["Al", "2d", 0, 0.5, 0.5]], "relaxed_in": "r²SCAN", "starting_structure": "a calculated one from the Alexandria database"}, "ground_state": {"method": "r²SCAN", "program": "our DFT code", "energy_above_hull_meV_per_atom": 89, "magnetic_order": "none"}, "run_times": {"this_property": ["Our DFT code, r²SCAN single point with Bader charges (4 atoms, 3,240 k-points): 18 s on 16 vCPUs (Intel Xeon)."]}}